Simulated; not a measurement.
{"formula": "Ba5Ta4O15", "space_group": "P-3m1", "property": "shifts of the vibrations at Γ with pressure", "method": {"name": "harmonic modes at Γ, from force constants by perturbation theory in r²SCAN, in cells with 2% less and more volume, with the shape and atoms relaxed", "program": "The DFT code, with our own scripts for the modes and their slopes", "known_error": "In our tests on 14 insulators without moments, half of 62 measured slopes, all under 10 cm⁻¹ per GPa, were met within 0.4, and nine in ten within 1.1."}, "notes": ["A Grüneisen parameter is −d ln ν/d ln V, and a slope is that times the frequency over the bulk modulus, both at zero pressure and 0 K.", "In our tests, two codes' Grüneisen parameters differed by up to 0.15 for lines above 170 cm⁻¹, and mostly by up to 0.4 for those from 90 to 150, and none under 90 was compared. For a line near 90 cm⁻¹ that pressure softens fast, they were −5.9 and −4.4.", "Polar modes are taken at their transverse frequencies.", "The values leave out spin–orbit coupling.", "The remaining notes are on the crystal's structure and ground state.", "In a wide-gap oxide of Ti, V, Nb, Ta, Mo or W, the gap in r²SCAN is typically 0 to 15% below the measured edge of absorption, by our tests.", "With spin–orbit coupling a gap in r²SCAN is usually too narrow, so it needn't be nearer the real one than the gap without."], "structure": {"cell": {"a": 5.8, "c": 11.85}, "sites": [["Ba", "1a", 0, 0, 0], ["Ba", "2d", "1/3", "2/3", 0.2114], ["Ba", "2d", "1/3", "2/3", 0.5681], ["Ta", "2c", 0, 0, 0.3137], ["Ta", "2d", "1/3", "2/3", 0.8962], ["O", "3e", 0.5, 0, 0], ["O", "6i", 0.1633, 0.8367, 0.3859], ["O", "6i", 0.1689, 0.8311, 0.8093]], "relaxed_in": "r²SCAN", "starting_structure": "a measured one from the Crystallography Open Database"}, "values": {"highest_mode_slope_cm-1_per_GPa": 4.5, "highest_mode_gruneisen_parameter": 0.66, "least_gruneisen_parameter_of_modes_from_50_cm-1": 0.34, "modes": [{"frequency_cm-1": 66, "symmetry": "Eu", "allowed_in": "infrared", "gruneisen_parameter": 4.5, "slope_cm-1_per_GPa": 2.4, "kinetic_energy_and_motion": "Ba 74%, Ta 17%"}, {"frequency_cm-1": 74, "symmetry": "Eg", "allowed_in": "Raman", "gruneisen_parameter": 2.5, "slope_cm-1_per_GPa": 1.4, "kinetic_energy_and_motion": "Ba 45%, Ta 45%"}, {"frequency_cm-1": 96, "symmetry": "A2g", "allowed_in": "neither Raman nor infrared", "gruneisen_parameter": 4.4, "slope_cm-1_per_GPa": 3.4, "kinetic_energy_and_motion": "O 100%"}, {"frequency_cm-1": 97, "symmetry": "A1g", "allowed_in": "Raman", "gruneisen_parameter": 2.9, "slope_cm-1_per_GPa": 2.2, "kinetic_energy_and_motion": "Ba 94%"}, {"frequency_cm-1": 100, "symmetry": "A2u", "allowed_in": "infrared", "gruneisen_parameter": 3.8, "slope_cm-1_per_GPa": 3.0, "kinetic_energy_and_motion": "Ba 86%"}, {"frequency_cm-1": 105, "symmetry": "A1u", "allowed_in": "neither Raman nor infrared", "gruneisen_parameter": 4.3, "slope_cm-1_per_GPa": 3.6, "kinetic_energy_and_motion": "O 100%"}, {"frequency_cm-1": 108, "symmetry": "Eg", "allowed_in": "Raman", "gruneisen_parameter": 3.2, "slope_cm-1_per_GPa": 2.7, "kinetic_energy_and_motion": "Ba 96%"}, {"frequency_cm-1": 108, "symmetry": "Eu", "allowed_in": "infrared", "gruneisen_parameter": 2.9, "slope_cm-1_per_GPa": 2.5, "kinetic_energy_and_motion": "Ba 74%, Ta 17%"}, {"frequency_cm-1": 116, "symmetry": "A1g", "allowed_in": "Raman", "gruneisen_parameter": 1.9, "slope_cm-1_per_GPa": 1.8, "kinetic_energy_and_motion": "Ba 95%"}, {"frequency_cm-1": 120, "symmetry": "A2u", "allowed_in": "infrared", "gruneisen_parameter": 1.8, "slope_cm-1_per_GPa": 1.8, "kinetic_energy_and_motion": "Ba 63%, Ta 34%"}, {"frequency_cm-1": 123, "symmetry": "A2u", "allowed_in": "infrared", "gruneisen_parameter": 2.0, "slope_cm-1_per_GPa": 2.0, "kinetic_energy_and_motion": "Ba 88%"}, {"frequency_cm-1": 132, "symmetry": "A1g", "allowed_in": "Raman", "gruneisen_parameter": 2.0, "slope_cm-1_per_GPa": 2.1, "kinetic_energy_and_motion": "Ta 82%"}, {"frequency_cm-1": 135, "symmetry": "Eu", "allowed_in": "infrared", "gruneisen_parameter": 2.9, "slope_cm-1_per_GPa": 3.1, "kinetic_energy_and_motion": "Ba 58%, O 29%"}, {"frequency_cm-1": 139, "symmetry": "Eu", "allowed_in": "infrared", "gruneisen_parameter": 2.0, "slope_cm-1_per_GPa": 2.3, "kinetic_energy_and_motion": "O 55%, Ta 23%, Ba 21%"}, {"frequency_cm-1": 141, "symmetry": "Eg", "allowed_in": "Raman", "gruneisen_parameter": 1.9, "slope_cm-1_per_GPa": 2.1, "kinetic_energy_and_motion": "Ba 55%, Ta 37%"}, {"frequency_cm-1": 147, "symmetry": "Eu", "allowed_in": "infrared", "gruneisen_parameter": 1.5, "slope_cm-1_per_GPa": 1.7, "kinetic_energy_and_motion": "O 59%, Ba 27%"}, {"frequency_cm-1": 161, "symmetry": "Eg", "allowed_in": "Raman", "gruneisen_parameter": 1.6, "slope_cm-1_per_GPa": 2.0, "kinetic_energy_and_motion": "O 52%, Ta 46%"}, {"frequency_cm-1": 177, "symmetry": "A2u", "allowed_in": "infrared", "gruneisen_parameter": 1.25, "slope_cm-1_per_GPa": 1.8, "kinetic_energy_and_motion": "Ta 77%"}, {"frequency_cm-1": 183, "symmetry": "Eu", "allowed_in": "infrared", "gruneisen_parameter": 3.45, "slope_cm-1_per_GPa": 5.0, "kinetic_energy_and_motion": "O 52%, Ta 46%; stretches Ta–O"}, {"frequency_cm-1": 196, "symmetry": "A1u", "allowed_in": "neither Raman nor infrared", "gruneisen_parameter": 0.85, "slope_cm-1_per_GPa": 1.3, "kinetic_energy_and_motion": "O 100%"}, {"frequency_cm-1": 214, "symmetry": "A1g", "allowed_in": "Raman", "gruneisen_parameter": 1.17, "slope_cm-1_per_GPa": 2.0, "kinetic_energy_and_motion": "Ta 94%"}, {"frequency_cm-1": 234, "symmetry": "Eg", "allowed_in": "Raman", "gruneisen_parameter": 1.33, "slope_cm-1_per_GPa": 2.5, "kinetic_energy_and_motion": "O 79%, Ta 20%"}, {"frequency_cm-1": 239, "symmetry": "Eu", "allowed_in": "infrared", "gruneisen_parameter": 0.96, "slope_cm-1_per_GPa": 1.8, "kinetic_energy_and_motion": "O 87%"}, {"frequency_cm-1": 246, "symmetry": "A2g", "allowed_in": "neither Raman nor infrared", "gruneisen_parameter": 0.62, "slope_cm-1_per_GPa": 1.2, "kinetic_energy_and_motion": "O 100%"}, {"frequency_cm-1": 275, "symmetry": "Eg", "allowed_in": "Raman", "gruneisen_parameter": 0.51, "slope_cm-1_per_GPa": 1.1, "kinetic_energy_and_motion": "O 68%, Ta 32%"}, {"frequency_cm-1": 281, "symmetry": "Eu", "allowed_in": "infrared", "gruneisen_parameter": 0.77, "slope_cm-1_per_GPa": 1.7, "kinetic_energy_and_motion": "O 99%"}, {"frequency_cm-1": 285, "symmetry": "A1u", "allowed_in": "neither Raman nor infrared", "gruneisen_parameter": 0.37, "slope_cm-1_per_GPa": 0.8, "kinetic_energy_and_motion": "O 100%"}, {"frequency_cm-1": 308, "symmetry": "A2u", "allowed_in": "infrared", "gruneisen_parameter": 0.34, "slope_cm-1_per_GPa": 0.8, "kinetic_energy_and_motion": "O 79%, Ta 17%"}, {"frequency_cm-1": 311, "symmetry": "Eg", "allowed_in": "Raman", "gruneisen_parameter": 0.46, "slope_cm-1_per_GPa": 1.1, "kinetic_energy_and_motion": "O 93%"}, {"frequency_cm-1": 359, "symmetry": "Eu", "allowed_in": "infrared", "gruneisen_parameter": 0.63, "slope_cm-1_per_GPa": 1.8, "kinetic_energy_and_motion": "O 97%"}, {"frequency_cm-1": 388, "symmetry": "Eg", "allowed_in": "Raman", "gruneisen_parameter": 0.48, "slope_cm-1_per_GPa": 1.5, "kinetic_energy_and_motion": "O 98%"}, {"frequency_cm-1": 419, "symmetry": "A2u", "allowed_in": "infrared", "gruneisen_parameter": 0.47, "slope_cm-1_per_GPa": 1.6, "kinetic_energy_and_motion": "O 99%"}, {"frequency_cm-1": 421, "symmetry": "Eu", "allowed_in": "infrared", "gruneisen_parameter": 0.47, "slope_cm-1_per_GPa": 1.6, "kinetic_energy_and_motion": "O 100%"}, {"frequency_cm-1": 425, "symmetry": "A2u", "allowed_in": "infrared", "gruneisen_parameter": 0.56, "slope_cm-1_per_GPa": 1.9, "kinetic_energy_and_motion": "O 94%"}, {"frequency_cm-1": 429, "symmetry": "A1g", "allowed_in": "Raman", "gruneisen_parameter": 0.5, "slope_cm-1_per_GPa": 1.7, "kinetic_energy_and_motion": "O 97%"}, {"frequency_cm-1": 437, "symmetry": "A1g", "allowed_in": "Raman", "gruneisen_parameter": 0.56, "slope_cm-1_per_GPa": 1.9, "kinetic_energy_and_motion": "O 91%"}, {"frequency_cm-1": 507, "symmetry": "Eu", "allowed_in": "infrared", "gruneisen_parameter": 1.55, "slope_cm-1_per_GPa": 6.2, "kinetic_energy_and_motion": "O 100%; stretches Ta–O"}, {"frequency_cm-1": 557, "symmetry": "Eg", "allowed_in": "Raman", "gruneisen_parameter": 1.5, "slope_cm-1_per_GPa": 6.6, "kinetic_energy_and_motion": "O 98%; stretches Ta–O"}, {"frequency_cm-1": 559, "symmetry": "Eu", "allowed_in": "infrared", "gruneisen_parameter": 1.57, "slope_cm-1_per_GPa": 6.9, "kinetic_energy_and_motion": "O 98%; stretches Ta–O"}, {"frequency_cm-1": 567, "symmetry": "A2u", "allowed_in": "infrared", "gruneisen_parameter": 1.39, "slope_cm-1_per_GPa": 6.2, "kinetic_energy_and_motion": "O 96%; stretches Ta–O"}, {"frequency_cm-1": 686, "symmetry": "Eg", "allowed_in": "Raman", "gruneisen_parameter": 0.76, "slope_cm-1_per_GPa": 4.1, "kinetic_energy_and_motion": "O 92%; stretches Ta–O"}, {"frequency_cm-1": 693, "symmetry": "Eu", "allowed_in": "infrared", "gruneisen_parameter": 0.75, "slope_cm-1_per_GPa": 4.1, "kinetic_energy_and_motion": "O 92%; stretches Ta–O"}, {"frequency_cm-1": 764, "symmetry": "A1g", "allowed_in": "Raman", "gruneisen_parameter": 0.89, "slope_cm-1_per_GPa": 5.4, "kinetic_energy_and_motion": "O 96%; stretches Ta–O"}, {"frequency_cm-1": 804, "symmetry": "A2u", "allowed_in": "infrared", "gruneisen_parameter": 1.0, "slope_cm-1_per_GPa": 6.3, "kinetic_energy_and_motion": "O 99%; stretches Ta–O"}, {"frequency_cm-1": 861, "symmetry": "A1g", "allowed_in": "Raman", "gruneisen_parameter": 0.59, "slope_cm-1_per_GPa": 4.0, "kinetic_energy_and_motion": "O 98%; stretches Ta–O"}, {"frequency_cm-1": 863, "symmetry": "A2u", "allowed_in": "infrared", "gruneisen_parameter": 0.66, "slope_cm-1_per_GPa": 4.5, "kinetic_energy_and_motion": "O 98%; stretches Ta–O"}], "bulk_modulus_GPa": 126, "percent_change_of_axes_for_1_percent_of_volume": {"a": 0.28, "c": 0.44}}, "ground_state": {"method": "r²SCAN", "program": "dft", "energy_above_hull_meV_per_atom": 0, "magnetic_order": "none"}, "notes_on_the_results": {"notes": ["A separate calculation of its harmonic spectrum, by frozen waves, found no imaginary mode at its own wavevectors."]}, "run_times": {"this_property": ["r²SCAN relaxation in a fixed cell, 5 runs (24 atoms, 196 k-points): from 17 s (4 steps) to 31 s (7 steps) on 16 vCPUs (AMD EPYC), summing to 1.8 min.", "r²SCAN DFPT Γ-point phonons with their ground state, 3 runs (24 atoms, 36 k-points): 31 to 43 s each on 16 vCPUs (AMD EPYC), summing to 1.9 min.", "Together these used 59 vCPU-minutes."]}}